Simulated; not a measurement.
{"formula": "C6H4IN3", "space_group": "Cmce", "property": "electric field gradients and quadrupole couplings", "method": {"name": "r²SCAN+rVV10", "program": "dft", "known_error": "In our tests on 74 crystals, 83 quadrupole couplings of various elements lay typically 10% from the measured ones, and within 25% four times in five, though small ones can be far off."}, "notes": ["The gradients are for atoms at rest. Vzz is the tensor's principal value of largest size. A coupling is the size of eQVzz/h, for the isotope's tabulated quadrupole moment Q (Stone, IAEA, INDC(NDS)-0833, 2021). A site's number counts its element's sites in the structure's order.", "Spin–orbit coupling is left out, which can move the gradients at and beside I. In our tests it moved some heavy elements' by next to nothing, and Bi's in Bi₂Se₃ by over half.", "Our tests had no ²H, and no ¹⁴N in a molecule. Where water or a CH₃, NH₃ or NH₄ group turns, a measured coupling is an average, and can be far smaller.", "The remaining notes are on the crystal's structure and ground state.", "In a crystal of molecules, the gap in r²SCAN+rVV10 was typically 35 to 45% narrower than by G₀W₀ in our tests."], "structure": {"cell": {"a": 7.604, "b": 7.911, "c": 23.713}, "sites": [["C", "8f", 0, 0.0905, 0.1119], ["C", "8f", 0, 0.1381, 0.6754], ["C", "8f", 0, 0.1753, 0.9597], ["C", "8f", 0, 0.2356, 0.1462], ["C", "16g", 0.1558, 0.0158, 0.0922], ["H", "16g", 0.1153, 0.1621, 0.5146], ["H", "16g", 0.2176, 0.0661, 0.3949], ["N", "8f", 0, 0.193, 0.495], ["N", "16g", 0.1578, 0.1142, 0.9427], ["I", "8f", 0, 0.0655, 0.2758]], "relaxed_in": "r²SCAN+rVV10", "starting_structure": "a measured one from the Crystallography Open Database"}, "values": {"sites": {"C1": {"Vzz_1e21_V_per_m2": -1.29, "asymmetry": 0.15}, "C2": {"Vzz_1e21_V_per_m2": 0.43, "asymmetry": 0.36}, "C3": {"Vzz_1e21_V_per_m2": 2.51, "asymmetry": 0.18}, "C4": {"Vzz_1e21_V_per_m2": -2.09, "asymmetry": 0.31}, "C5": {"Vzz_1e21_V_per_m2": 3.81, "asymmetry": 0.4}, "H1": {"Vzz_1e21_V_per_m2": 3.05, "asymmetry": 0.18, "isotope": "2H", "quadrupole_coupling_size_MHz": 0.211, "highest_NQR_line_MHz": 0.168}, "H2": {"Vzz_1e21_V_per_m2": 2.8, "asymmetry": 0.06, "isotope": "2H", "quadrupole_coupling_size_MHz": 0.193, "highest_NQR_line_MHz": 0.148}, "N1": {"Vzz_1e21_V_per_m2": -6.52, "asymmetry": 0.41, "isotope": "14N", "quadrupole_coupling_size_MHz": 3.22, "highest_NQR_line_MHz": 2.75}, "N2": {"Vzz_1e21_V_per_m2": -7.77, "asymmetry": 0.1, "isotope": "14N", "quadrupole_coupling_size_MHz": 3.84, "highest_NQR_line_MHz": 2.97}, "I": {"Vzz_1e21_V_per_m2": 131, "asymmetry": 0.05, "Vzz_axis": "towards a neighbouring C", "isotope": "127I", "quadrupole_coupling_size_MHz": 2183, "highest_NQR_line_MHz": 654}}}, "ground_state": {"method": "r²SCAN+rVV10", "program": "dft", "energy_above_hull_meV_per_atom": 406, "magnetic_order": "none"}, "notes_on_the_results": {"notes": ["Among the atoms of I, Vzz lies along 2 different directions.", "By Löwdin's projections, I's p orbital along the axis of Vzz holds 0.97 electrons, and the two across it 1.91 each on average. These counts move charge from anions to cations, so they compare only between sites with like neighbours, and to about 0.03 electron. In our tests such counts followed large changes of a gradient, but not always those of about 10%.", "The remaining notes are on the crystal's structure and ground state.", "Another structure of this formula, a measured one (COD 4024217) in space group P2_1/c, made of separate C₆H₄N₃I molecules whose atoms are bonded differently, lies 13 meV per atom below the crystal."]}, "run_times": {"this_property": ["r²SCAN+rVV10 single point with electric field gradients (56 atoms, 50 k-points): 27 s on 16 vCPUs (Intel Xeon).", "r²SCAN+rVV10 single point (56 atoms, 50 k-points): 17 s on 16 vCPUs (AMD EPYC).", "Together these used 12 vCPU-minutes."]}}